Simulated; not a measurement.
{"formula": "Ba2NiNpS5", "space_group": "Cmc2_1", "property": "altermagnetism and spin splitting", "method": {"name": "r²SCAN+rVV10", "program": "dft", "known_error": "Its classing of a given order agreed with a second analysis for all 137 antiferromagnets in our tests, so it is as sure as the calculated order and structure."}, "notes": ["These values belong to the calculated collinear order, which may well not be the real one, and another order would have others.", "The values leave out spin–orbit coupling.", "The remaining notes are on the crystal's structure and ground state.", "A partly filled 5f shell has several states in r²SCAN, and a calculation can end in one that is up to 0.1 eV per atom above the lowest, with another gap and another ranking of the magnetic orders.", "The moments on neptunium are the spins alone, without the orbital moment, which opposes the spin and is usually as large or larger. The real moments on neptunium, and their order, may be quite different, or they may vanish.", "r²SCAN puts the filled 5f levels of neptunium too high and the empty ones too low, so the real gap may be much wider than r²SCAN's.", "r²SCAN+rVV10 can choose the wrong magnetic order, or give one to a crystal that really has none."], "caution": "The crystal's structure or ground state is in some doubt; see the notes after the results.", "structure": {"cell": {"a": 4.16, "b": 17.379, "c": 12.726}, "sites": [["Ba", "4a", 0, 0.1222, 0], ["Ba", "4a", 0, 0.1155, 0.3584], ["Ni", "4a", 0, 0.4436, 0.0978], ["Np", "4a", 0, 0.1933, 0.6884], ["S", "4a", 0, 0.039, 0.6705], ["S", "4a", 0, 0.3148, 0.0457], ["S", "4a", 0, 0.3025, 0.3279], ["S", "4a", 0, 0.3433, 0.6798], ["S", "4a", 0, 0.5004, 0.9394]], "relaxed_in": "r²SCAN+rVV10", "starting_structure": "a calculated one from the Alexandria database"}, "values": {"is_altermagnet": false, "largest_spin_moment_within_a_sphere_μB": 2.91}, "ground_state": {"method": "r²SCAN+rVV10", "program": "dft", "energy_above_hull_meV_per_atom": 27, "magnetic_order": "antiferromagnetic"}, "notes_on_the_results": {"notes": ["In the calculated order, spins are opposed in half of the Ni–Np pairs at 3.36 Å and in all of the Ni–Ni pairs at 4.16 Å. The real crystal's pattern can be another.", "It isn't an altermagnet, since a translation takes one spin's atoms to the other's, which makes the two spins' bands the same at every k-point. Of the orders that were searched, the best altermagnet lies 16 meV per Ni or Np atom higher. That compares the best order of each sort on the structure and k-points of the search's rougher runs, and so leaves out what each gains by relaxing.", "The remaining notes are on the crystal's structure and ground state.", "The ground state's band edges weren't searched for again with spin–orbit coupling, so its gap with that may be too wide."]}}